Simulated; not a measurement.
{"formula": "BaSn2O3", "space_group": "C2/c", "property": "effective masses", "method": {"name": "r²SCAN without spin–orbit coupling or phonons, as the bare bands' conductivity masses, averaged over each edge's carriers at 300 K", "program": "The DFT code and BoltzTraP2 26.3.1", "known_error": "In our tests against HSE06 with spin–orbit coupling, r²SCAN's mean masses were 8% off for the electrons of 12 semiconductors and 13% off for the holes of nine, which were mostly too light."}, "notes": ["A carrier's mass is the harmonic mean over directions.", "The distance to the next band is the least at one k-point, among the states within 0.1 eV of the edge.", "Coordinates of k are in the reciprocal axes of the conventional cell.", "The remaining notes are on the crystal's structure and ground state.", "The gap in r²SCAN is typically 20 to 30% too narrow, by our tests."], "structure": {"cell": {"a": 5.69, "b": 10.822, "c": 8.15, "beta": 90.79}, "sites": [["Ba", "4e", 0, 0.0126, 0.25], ["Sn", "8f", 0.0063, 0.3238, 0.5065], ["O", "4e", 0, 0.6283, 0.25], ["O", "8f", 0.1341, 0.1419, 0.5191]], "relaxed_in": "r²SCAN", "starting_structure": "a calculated one from the Open Quantum Materials Database"}, "values": {"electron_mass_mₑ": 0.65, "electron_masses_by_direction_mₑ": {"along b": 0.38, "at 2° from a": 0.53, "at 2° from the normal to the ab plane": 11}, "electron_density_of_states_mass_mₑ": 2.6, "effective_density_of_conduction_states_at_300_K_per_cm3": 1e+20, "conduction_bottom_at": "zone-boundary point k = (0.5, 0.5, −0.5)", "distance_to_the_next_conduction_band_eV": 0.73, "hole_mass_mₑ": 0.76, "hole_masses_by_direction_mₑ": {"at 7° from c": 0.32, "along b": 2.1, "at 7° from the normal to the bc plane": 2.7}, "hole_density_of_states_mass_mₑ": 1.9, "effective_density_of_valence_states_at_300_K_per_cm3": 6.5e+19, "valence_top_at": "near k = (0.15, 0, 0.02)", "distance_to_the_next_valence_band_eV": 1.14}, "ground_state": {"method": "r²SCAN", "program": "dft", "energy_above_hull_meV_per_atom": 83, "magnetic_order": "none"}, "notes_on_the_results": {"notes": ["The remaining notes are on the crystal's structure and ground state.", "The crystal's relaxation began in space group P-1 with 12 atoms in the primitive cell, and ended within 0.03 Å of the higher symmetry of space group C2/c."]}, "run_times": {"this_property": ["r²SCAN single point with band energies, 5 runs (12 atoms, 48 k-points): from 8 s (bands at 114 k-points) to 11 s (bands at 320 k-points) on 16 vCPUs (AMD EPYC), summing to 47 s.", "r²SCAN single point with band energies (12 atoms, 48 k-points, bands at 2 k-points): 8 s on 4 vCPUs (AMD EPYC).", "BoltzTraP2, band interpolation and Boltzmann transport (12 atoms, 2 bands, 604 irreducible k-points): 7 s on 4 vCPUs (AMD EPYC).", "Together these used 14 vCPU-minutes."]}}